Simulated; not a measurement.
{"formula": "AlV4S8", "space_group": "F-43m", "property": "relaxed structure and ground state", "method": {"name": "r²SCAN", "program": "VASP 6.6.1", "in_general": "The crystal is relaxed with density functional theory in VASP, a plane-wave PAW code, using r²SCAN, a meta-GGA functional, with spin. DFT starts from a learned potential's guess (PET-MAD or PET-OMat) where that lies near the starting structure, and from the starting structure too where the guess goes far. A few collinear magnetic orders are tried wherever a moment survives, and the relaxation keeps the starting symmetry unless such an order lowers it. All this is at 0 K, for perfectly ordered crystals, without zero-point energy, spin–orbit coupling, a Hubbard U or long-range dispersion forces. VASP gives the energies, forces and stresses, and our own optimiser moves the atoms and the cell, with the stress corrected for the finite cutoff.", "caveats": ["The ground state's runs didn't search the filling of the open d or f shell, so a state of lower energy, perhaps with a gap, may have been missed."]}, "caution": "Some of these results are doubtful; see the notes after them.", "values": {"volume_Å3_per_atom": 17.55, "density_g_per_cm3": 3.55, "formation_energy_eV_per_atom": -1.215, "cohesive_energy_eV_per_atom": 4.72, "band_gap_eV": 0.0, "magnetic_order": "ferromagnetic", "net_spin_moment_μB_per_formula_unit": 5.0, "largest_atomic_spin_moment_μB": 1.15}, "structure": {"cell": {"a": 9.7}, "sites": [["Al", "4a", 0, 0, 0], ["V", "16e", 0.3936, 0.3936, 0.3936], ["S", "16e", 0.1345, 0.1345, 0.1345], ["S", "16e", 0.6281, 0.6281, 0.6281]], "relaxed_in": "r²SCAN", "starting_structure": "a calculated one from the Materials Project", "before_relaxation": {"space_group": "F-43m", "cell": {"a": 9.713}, "sites": [["Al", "4a", 0, 0, 0], ["V", "16e", 0.3944, 0.3944, 0.3944], ["S", "16e", 0.1354, 0.1354, 0.1354], ["S", "16e", 0.6293, 0.6293, 0.6293]]}}, "notes_on_the_results": {"notes": ["Relaxed AlV₄S₈: space group F-43m, 13 atoms in the primitive cell, 17.55 Å³ per atom, 3.55 g/cm³", "Neighbours: Al has 4 S at 2.26 Å [AlS₄ tetrahedron]. V has 6 S (3 at 2.29 and 3 at 2.54 Å) and 3 V at 2.92 Å [VS₆ octahedron, uneven bonds, angles 77 to 100°]. S1 has 1 Al at 2.26 Å and 3 V at 2.54 Å. S2 has 3 V at 2.29 Å.", "Formation energy: −1.215 eV per atom, from fcc Al (space group Fm-3m), bcc V (space group Im-3m) and orthorhombic S₈ (space group Fddd).", "Magnetism: ferromagnetic, with a net moment of 5.00 μB per formula unit (μ₀M = 0.255 T). The moments within atomic spheres, whose radii are about 0.4 of each atom's shortest bond and so grow with it, are V 1.15, S1 −0.04, S2 −0.09 μB.", "This is the lowest state found from seven collinear starts. On the structure relaxed from parallel spins, rougher runs with fewer k-points give the states these energies in meV per V, by the share of V–V pairs that are opposed: parallel, 0; none at 2.92 Å, half at 3.94 Å and half at 5.96 Å, +12.6; none at 2.92 Å, 2/3 at 3.94 Å and 2/3 at 5.96 Å, +15.4; 2/3 at 2.92 Å, none at 3.94 Å and 2/3 at 5.96 Å, +82. With each relaxed and with the full k-points, the best other state lies 9.6 meV per V higher. The list leaves out further states, from +90 up.", "The V ions lie on a symmetry axis with their d level partly filled, and no run started from a Jahn–Teller distortion that alternates from ion to ion. So r²SCAN could have missed a gap that needs such a distortion, or an order of the orbitals or charges.", "Band gap (r²SCAN): none, so it is a metal. The density of states at the Fermi level, averaged over about 0.1 eV, is 0.25 per eV per atom. Its spin polarisation is 100%, in favour of the minority spin. It is a half-metal: the majority spin has a gap of 1.10 eV, with the Fermi level 0.76 eV above the gap's lower edge."]}, "run_times": {"this_calculation": ["VASP, r²SCAN single point, 6 runs (13 atoms): from 4.1 min (5×5×5 k-mesh, light settings) to 20 min (6×6×6 k-mesh, spin-polarised) on 4 vCPUs (Intel Xeon), summing to 62 min.", "VASP, r²SCAN single point, 6 runs (26 atoms, spin-polarised): from 6.6 min (64 k-points, light settings) to 2.1 h (108 k-points) on 16 vCPUs, summing to 3.9 h.", "The learned potential PET-OMat, finite-difference Hessian to precondition DFT's relaxation, 4 runs: from 9 s (13 atoms) to 16 s (26 atoms) on 4 vCPUs (Intel Xeon), summing to 46 s.", "VASP, r²SCAN relaxation, 3 runs (spin-polarised): from 8.5 min (13 atoms, 5×5×5 k-mesh, 4 steps) to 70 min (26 atoms, 49 k-points, 6 steps) on 16 vCPUs (Intel Xeon), summing to 1.9 h.", "VASP, r²SCAN relaxation (26 atoms, 75 k-points, spin-polarised, 8 steps): 95 min on 32 vCPUs (AMD EPYC).", "VASP, r²SCAN single point with band energies (13 atoms, 6×6×6 k-mesh, bands at 50 k-points, spin-polarised): 13 min on 16 vCPUs (Intel Xeon).", "Together these used 151 vCPU-hours."]}}